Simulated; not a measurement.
{"formula": "C12H18Al2Cl6S2", "space_group": "C2/c", "property": "point defect", "of": {"defect": "Br on Cl's site", "site": ["Cl", "8f", 0.0052, 0.2511, 0.3969]}, "method": {"name": "r²SCAN+rVV10 supercell at one k-point, searched from several starting structures in PBEsol, corrected for its size, and set against HSE06's band edges", "program": "VASP 6.6.1, with our DFT code for the band edges and the permittivity, and pydefect 0.10.1 for the correction"}, "notes": ["Charges from +2 to −2 were calculated, in a supercell of 80 atoms whose images lie 10.6 Å apart. There, at one mean-value k-point, away from Γ, VASP relaxed 16 defect structures with PBEsol, and then, with r²SCAN+rVV10, the best at each charge that the defect held. A relaxation stops, often at its first step in the second functional, once it is predicted to gain under 4 meV more in the first or 8 meV in the second, and that gain is counted. One that runs out of steps may have up to 50 meV left. The size correction (after Kumagai and Oba) uses a static permittivity of 3.1 to 3.6 by axis. Of three sites it is on the one that is lowest at a charge of 0, by 0.01 and 0.01 eV in PBEsol. Its other charges were started only there, and on another site its levels may differ.", "An electron that might trap itself beside it wasn't sought. Only the nearest neighbours are listed, so longer bonds may be left out.", "The remaining notes are on the crystal's structure and ground state.", "In a crystal of molecules, the gap in r²SCAN+rVV10 was typically 35 to 45% narrower than by G₀W₀ in our tests."], "caution": "Some of these results are doubtful; see the notes after them.", "values": {"stable_charges": null, "transition_levels": null, "formation_energy_with_fermi_level_at_valence_band_top_eV": null, "formation_energy_with_fermi_level_in_mid_gap_eV": null}, "structure": {"cell": {"a": 18.17, "b": 10.844, "c": 13.141, "beta": 127.4}, "sites": [["Al", "8f", 0.1364, 0.1983, 0.2145], ["C", "8f", 0.0261, 0.1825, 0.7267], ["C", "8f", 0.0281, 0.4059, 0.7307], ["C", "8f", 0.0481, 0.0659, 0.6894], ["C", "8f", 0.0541, 0.2946, 0.7086], ["C", "8f", 0.1721, 0.5109, 0.0601], ["C", "8f", 0.2415, 0.0659, 0.8824], ["H", "8f", 0.0116, 0.0043, 0.8645], ["H", "8f", 0.0505, 0.5077, 0.216], ["H", "8f", 0.0711, 0.0855, 0.6313], ["H", "8f", 0.0952, 0.2941, 0.674], ["H", "8f", 0.1137, 0.4485, 0.0235], ["H", "8f", 0.1783, 0.4296, 0.6319], ["H", "8f", 0.1562, 0.5674, 0.9805], ["H", "8f", 0.2485, 0.1299, 0.9518], ["H", "8f", 0.224, 0.1174, 0.7992], ["S", "8f", 0.1393, 0.0273, 0.3265], ["Cl", "8f", 0.0052, 0.2511, 0.3969], ["Cl", "8f", 0.1742, 0.1346, 0.099], ["Cl", "8f", 0.2298, 0.329, 0.3543]], "relaxed_in": "r²SCAN+rVV10", "starting_structure": "a measured one from the Crystallography Open Database"}, "ground_state": {"method": "r²SCAN+rVV10", "program": "our DFT code", "energy_above_hull_meV_per_atom": 57, "magnetic_order": "none"}, "notes_on_the_results": {"notes": ["The band edges are HSE06's, by our DFT code, 5.2 eV apart. Aligned by the mean electrostatic potential, HSE06's valence-band top lies 0.38 eV below r²SCAN+rVV10's, and its conduction-band bottom 0.38 eV above r²SCAN+rVV10's, whose gap is 4.44 eV with the supercell's settings. Unless it is said below, a deep level stays put while those edges move, so its depth changes by that edge's shift.", "The defect's levels aren't settled, since at a charge of −2 the whole cell rearranged. Started from the same rearrangement, the perfect supercell gains nothing that matters in PBEsol, so the rearrangement is the defect's own, and reaches too far for this cell.", "The study goes on without counting those runs of the defect, so none of the numbers below is settled. That leaves no calculated state at a charge of −2, though one there may be stable. It may lie far lower, so any formation energy below may be far too high, and any charge beyond those that were calculated is a guess. As the Fermi level rises through the gap, the defect's charge goes from 0 to −1. (0/−1) lies 4.45 eV above the valence-band top and 0.75 eV below the conduction-band bottom.", "At a charge of 0, it has 1 Al at 2.28 Å, where Cl had 1 Al at 2.12 Å. At a charge of −1, with one unpaired electron and 33% of the atoms' spin on one C, it has 1 Al at 2.34 Å and 1 H at 2.84 Å, where Cl had 1 Al at 2.12 Å and 1 H at 2.81 Å.", "Formation energy, not settled: 0.36 eV with the Fermi level in mid-gap (0.36 eV at the valence-band top and −0.39 eV at the conduction-band bottom), with chemical potentials, counted from the elements at 0 K, of −1.08 eV for Br and −1.43 eV for Cl, in equilibrium with Br₂ gas at 1000 K and 1 bar, elemental C, solid AlCl₃ from the Materials Project, solid CH₄ from the Materials Project, solid Al₂S₃ from the Materials Project and solid AlC₂H₇SCl₄. By these energies the crystal can't form from Cl₂ and H₂ at 1000 K and 1 bar (−1.20 eV for Cl and −0.71 eV for H), so, of the growths that its competing phases allow, the one that needs the least of those gases is taken, whether or not it is the best. Where the energy is below zero, the defect would form until it had moved the Fermi level. These energies put the crystal 57 meV per atom above its competing phases of other formulas, so it is taken as level with them, which narrows the chemical potentials' range or fixes them.", "At a charge of −1 the defect can capture a hole from the valence-band top, which frees 4.45 eV. Its luminescence isn't settled, since its levels aren't, so these numbers are only for information. The atoms then move, by 5.3 amu^½ Å in mass-weighted distance, and give 1.73 eV to phonons, so the emission peaks at 2.71 eV. Of that relaxation, 0.12 eV is the correction for the cell's size, mostly for the ions' polarisation beyond it. The motion and its forces are only those within the cell. By the forces that set off that motion, the phonons' mean energy is 23 meV, and so the Huang–Rhys factor is 74. That makes the band 0.47 eV wide at half its height in the cold, and 0.73 eV at 300 K. The two states' parabolas cross 1.1 eV up, which is the classical barrier to capture without light. Any error in HSE06's gap passes into these energies.", "At a charge of −2 at least one starting structure didn't settle, or rearranged the whole cell, and is left out.", "These further numbers aren't settled. A state at a charge of −2 isn't counted, since the whole cell rearranged. If it is counted, then by r²SCAN+rVV10's own states, at 0, −1 and −2, (0/−2) lies 0.98 eV below the conduction-band bottom.", "The remaining notes are on the crystal's structure and ground state.", "The crystal's relaxation moved far from the starting structure.", "Its volume ends 8% smaller than in the measured structure from which it began. The calculation leaves out thermal and zero-point expansion."], "on_the_method": {"known_error": "This sort of defect wasn't checked systematically, but donors' levels deeper than 0.1 eV were 0.4 eV from measured ones on average, and anion vacancies' 0.6 eV; formation energies were 0.5 eV off for Schottky and Frenkel pairs, nearly all in halides, and a like calculation of neutral oxygen vacancies was 0.8 eV off."}}, "run_times": {"this_property": ["Our DFT code, r²SCAN single point, 2 runs (80 atoms): 9 s (16 k-points) and 35 s (45 k-points) on 16 vCPUs.", "Our DFT code, r²SCAN single point with band energies, 4 runs (80 atoms): from 20 s (3×3×3 k-mesh, bands at 4 k-points) to 49 s (16 k-points, bands at 48 k-points) on 16 vCPUs (Intel Xeon), summing to 2.1 min.", "Our DFT code, HSE06 single point with band energies (80 atoms, 9 k-points, bands at 3 k-points): 4.8 min on 32 vCPUs (Intel Xeon).", "Our DFT code, r²SCAN DFPT Γ-point phonons, permittivity and Born charges with their ground state (80 atoms, 16 k-points, further k-points of its own for the field's response): 2.6 min on 16 vCPUs (AMD EPYC).", "pydefect, finite-size charge corrections, 17 runs: 2 to 3 s each on 4 vCPUs (AMD EPYC), summing to 41 s.", "Its runs, timed or not, include those on the perfect crystal, and any on an element, but not those behind its hull of competing phases."]}}